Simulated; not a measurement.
{"film": "amorphous In–Ga–Zn oxide (In:Ga:Zn = 2:1:1)", "defect": "one H in an oxygen vacancy", "method": "Plane-wave PAW DFT in VASP 6.6.1, with the potentials In_d, Ga_d_GW, Zn, O and H, at 450 eV, in a periodic amorphous cell of about 72 metal atoms, made self-consistent at the one k-point (¼, ¼, ¼). Each run begins with a rough one in PBEsol, which in a charged cell gives a BRMIX warning, as it starts from neutral atoms. Every run is a single point at a structure that r²SCAN relaxed in our DFT code, in a cell that a learned potential had quenched. A defect's structure is a minimum from a search about one site. It needn't be the lowest there, nor its charge the stable one. The cell has one defect for about 100 O, and a uniform background cancels any charge. Its O are matched to the perfect film's by the least movement, which also names any vacant site, and a distance from the defect is from the nearest of that site and its H. r²SCAN and LAK are meta-GGAs, and HSE06 is a screened hybrid. A hyperfine coupling, as ESR or ENDOR sees it, is between the cell's one unpaired electron and a nucleus, with the atoms at rest, scalar relativity and no spin–orbit coupling. It has an isotropic (Fermi contact) part and a dipolar one, and its principal values include both. The core's polarisation is included for O, and left out for the metals. The nuclear g-factors are 5.586 for ¹H, −0.758 for ¹⁷O, 1.231 for ¹¹⁵In, 1.344 for ⁶⁹Ga and 0.350 for ⁶⁷Zn, from PySCF's table. An atom's spin is that within its own sphere, so the atoms' spins add up to less than one, and H's small sphere holds only about 37% of a neutral H atom's. The spread is the share of the atoms over which the spin lies, by the participation ratio of their spins' sizes. The pattern's standard deviation is that in field of all the ESR lines together, resolved splittings included, from the couplings of all the cell's In, Ga and H, taken as those isotopes, over all directions, at a g of 2 and in a much greater field. It isn't one line's width, and where one nucleus gives most of it, ESR may see separate lines. In, Ga and Zn count as bonded to O within 2.65, 2.35 and 2.5 Å, and to H within 2.45, 2.2 and 2.25, and H to O within 1.3.", "film's_making": "The film is modelled by 8 cubic, periodic and stoichiometric cells of 171 atoms, with no surface and no hydrogen of their own. A learned potential cooled each from a melt, at 10 K/ps from 1,900 to 700 K, at no pressure. r²SCAN relaxed the cells to zero pressure, though a cube keeps a shear stress of about 1 GPa, and aged them: it put a vacancy (neutral, and +2) or a proton at each O, or a hydride beside each metal atom, relaxed, undid that and relaxed again, and kept any form that was over 0.04 eV lower with no O–O or metal–metal bond. A wider search can still find lower ones. A sputtered or ALD film isn't made so, and its structure may differ.", "known_errors": "Such a form is almost never the stable one, and many sites have none. Of about 2,100, 99% lay over the mean of the two neighbouring charges in HSE06, and a neutral H atom by 1.7 to 3.2 eV. In eight small radicals in r²SCAN, each element's largest principal values were on average within 3% of those of PySCF with all electrons. In another, whose spin lies in a p orbital of O, r²SCAN's isotropic part there was 50% too large, and HSE06's 4%. At a Zn with spin in its d shell, the core's term that is left out can exceed the isotropic coupling. In six defects' cells in r²SCAN, four k-points moved the largest isotropic coupling by at most 3%, though in three the gap closed, so a larger cell, which wasn't tried, might not hold the electron so. LAK's and HSE06's values are at r²SCAN's structure, and would differ at their own. No second code has repeated a film.", "lab_check": "Against the largest principal values at ten nuclei, of interstitial Zn in ZnSe, H in CaF₂, muonium in MgO and the radicals ZnH, GaO and InO, HSE06's median miss was 5%, with eight within 30%, which passes our bars of 15% and three quarters. r²SCAN's was 5%, and LAK's 6%. But the only Ga and In among them, in GaO and InO, were 46 and 68% too small in HSE06, 30 and 44% in r²SCAN, and 10 and 12% in LAK. We found no measured coupling of a vacancy, or in a film.", "series": "Hyperfine couplings: single H atoms in oxygen vacancies in amorphous In–Ga–Zn oxide (In:Ga:Zn = 2:1:1)", "cell": {"name": "cell 8, site 152", "atoms_with_no_defect": "In36 Ga18 Zn18 O99", "side_Å": 12.94, "film's_density_g/cm³": 6.1}, "charge": "0", "hydrogen_is": "H on metal", "metals_about_the_vacant_site_in_the_perfect_film": "In3Zn", "atoms_within_4_Å_of_the_defect_or_described_below,_by_their_numbers_in_this_cell,_xyz_in_Å": "the vacant site: 0.28 0.42 -0.52; H 170: 0.00 0.00 0.00; In 20: 1.59 -0.85 -0.72; In 33: 0.50 1.41 1.38; Zn 61: -1.36 1.43 -1.41; O 154: -0.23 2.57 -0.27; In 19: 1.67 2.10 -1.50; O 139: -1.71 -2.00 -0.39; O 157: -1.61 0.81 1.99; O 108: 2.53 0.03 1.06; Ga 44: -0.49 -2.73 0.81; O 132: 1.33 -2.50 0.61; O 159: 0.08 2.15 -2.86; O 113: 0.44 -2.18 -2.03; O 167: -1.69 0.00 -2.79; O 153: 2.37 2.49 0.63; Ga 41: -1.39 -1.76 -2.28; O 73: 0.87 0.42 3.20; O 117: -0.39 -2.13 2.63; In 22: 2.00 -1.51 2.42; Zn 63: -1.89 -0.90 2.86; Zn 60: -0.12 0.71 -4.06; O 165: -3.09 1.98 -0.78; O 133: 3.63 1.47 -2.26; O 107: -0.21 3.10 2.46; O 92: 3.26 -2.03 -1.42; In 23: 4.67 -0.42 -2.08", "about_this_form": ["In r²SCAN this form's highest filled level lies over the conduction edge or within 0.3 eV of it, so in a larger cell the band may take its electrons."], "electrons": "one more than O²⁻, OH⁻, H⁻ and H₂ need", "spin's_spread": {"r²SCAN": 0.056, "LAK": 0.051, "HSE06": 0.049}, "atom_with_the_most_spin_in_its_sphere": {"r²SCAN": "In 20", "LAK": "In 20", "HSE06": "In 20"}, "nuclei,_which_are_any_H_and_the_atoms_with_the_most_spin_or_contact_density": [{"nucleus": "¹H of atom 170", "neighbours_(and_how_many_O_each_metal_has)": "In at 1.95 Å (4 O), In at 2.03 Å (6 O); nearest O at 2.60 and 2.66 Å", "spin_in_s,_p_and_d": {"r²SCAN": "0.060 0.000 0.000", "LAK": "0.055 0.000 0.000", "HSE06": "0.056 0.000 0.000"}, "isotropic_coupling_MHz": {"r²SCAN": 238, "LAK": 215, "HSE06": 217}, "principal_values_MHz": {"r²SCAN": [237, 238, 241], "LAK": [213, 214, 217], "HSE06": [215, 216, 220]}}, {"nucleus": "¹¹⁵In of atom 20", "neighbours": "O at 2.14, 2.16, 2.19 and 2.20 Å; H at 1.95 Å; nearest metal Zn at 2.86 Å", "from_the_defect_Å": 1.84, "in_the_perfect_film": "O at 2.07, 2.15, 2.15, 2.17, 2.20 and 2.23 Å; nearest metal Zn at 2.86 Å", "moved_from_there_Å": 0.25, "spin_in_s,_p_and_d": {"r²SCAN": "0.051 0.058 0.016", "LAK": "0.057 0.067 0.014", "HSE06": "0.061 0.061 0.016"}, "isotropic_coupling_MHz": {"r²SCAN": 1586, "LAK": 1677, "HSE06": 1705}, "principal_values_MHz": {"r²SCAN": [1511, 1516, 1729], "LAK": [1592, 1600, 1839], "HSE06": [1624, 1629, 1861]}}, {"nucleus": "¹¹⁵In of atom 19", "neighbours": "O at 2.07, 2.09, 2.19, 2.27 and 2.32 Å; nearest metal Ga at 2.97 Å", "from_the_defect_Å": 2.39, "in_the_perfect_film": "O at 2.08, 2.08, 2.12, 2.23, 2.24 and 2.28 Å; nearest metal Zn at 2.94 Å", "moved_from_there_Å": 0.25, "spin_in_s,_p_and_d": {"r²SCAN": "0.062 0.045 0.011", "LAK": "0.065 0.052 0.010", "HSE06": "0.072 0.047 0.012"}, "isotropic_coupling_MHz": {"r²SCAN": 1932, "LAK": 1874, "HSE06": 2011}, "principal_values_MHz": {"r²SCAN": [1876, 1880, 2039], "LAK": [1811, 1815, 1997], "HSE06": [1950, 1954, 2128]}}, {"nucleus": "¹⁷O of atom 133", "neighbours_(and_how_many_O_each_metal_has)": "Zn at 1.99 Å (4 O), In at 2.16 Å (6 O), In at 2.19 Å (5 O), Ga at 2.21 Å (5 O)", "from_the_defect_Å": 3.92, "in_the_perfect_film": "In at 2.12 Å (6 O), In at 2.12 Å (6 O), In at 2.20 Å (6 O)", "moved_from_there_Å": 1.16, "spin_in_s,_p_and_d": {"r²SCAN": "0.009 0.081 0.000", "LAK": "0.009 0.086 0.000", "HSE06": "0.009 0.079 0.000"}, "isotropic_coupling_MHz": {"r²SCAN": -77, "LAK": -80, "HSE06": -78}, "principal_values_MHz": {"r²SCAN": [-61, -61, -108], "LAK": [-64, -65, -110], "HSE06": [-63, -63, -110]}}, {"nucleus": "¹⁷O of atom 92", "neighbours_(and_how_many_O_each_metal_has)": "Zn at 2.07 Å (4 O), In at 2.16 Å (4 O), In at 2.21 Å (6 O), In at 2.24 Å (6 O)", "from_the_defect_Å": 3.97, "in_the_perfect_film": "Zn at 2.05 Å (4 O), In at 2.14 Å (6 O), In at 2.15 Å (6 O), In at 2.23 Å (6 O)", "moved_from_there_Å": 0.23, "spin_in_s,_p_and_d": {"r²SCAN": "0.003 0.034 0.000", "LAK": "0.003 0.035 0.000", "HSE06": "0.004 0.034 0.000"}, "isotropic_coupling_MHz": {"r²SCAN": -31.5, "LAK": -30.5, "HSE06": -30.0}, "principal_values_MHz": {"r²SCAN": [-24.8, -24.8, -44.8], "LAK": [-24.0, -24.0, -43.5], "HSE06": [-22.9, -23.0, -44.0]}}, {"nucleus": "¹¹⁵In of atom 33", "neighbours": "O at 2.11, 2.13, 2.15, 2.28, 2.29 and 2.48 Å; H at 2.03 Å; nearest metal Zn at 2.87 Å", "from_the_defect_Å": 2.03, "in_the_perfect_film": "O at 2.13, 2.15, 2.15, 2.23, 2.26, 2.26 and 2.62 Å; nearest metal Zn at 2.84 Å", "moved_from_there_Å": 0.11, "spin_in_s,_p_and_d": {"r²SCAN": "0.002 0.006 0.004", "LAK": "0.002 0.006 0.003", "HSE06": "0.003 0.007 0.004"}, "isotropic_coupling_MHz": {"r²SCAN": 67, "LAK": 73, "HSE06": 86}, "principal_values_MHz": {"r²SCAN": [57, 58, 86], "LAK": [63, 64, 91], "HSE06": [76, 76, 106]}}, {"nucleus": "¹¹⁵In of atom 23", "neighbours": "O at 2.11, 2.16, 2.21, 2.24, 2.27 and 2.30 Å; nearest metal Zn at 3.17 Å", "from_the_defect_Å": 4.74, "in_the_perfect_film": "O at 2.11, 2.12, 2.18, 2.23, 2.29 and 2.29 Å; nearest metal In at 3.15 Å", "moved_from_there_Å": 0.1, "spin_in_s,_p_and_d": {"r²SCAN": "0.002 -0.001 0.000", "LAK": "0.001 -0.002 0.000", "HSE06": "0.001 -0.001 0.000"}, "isotropic_coupling_MHz": {"r²SCAN": 57.9, "LAK": 26.2, "HSE06": 42.3}, "principal_values_MHz": {"r²SCAN": [57.3, 57.9, 58.5], "LAK": [25.6, 25.8, 27.2], "HSE06": [41.4, 42.6, 42.9]}}], "ESR_pattern's_standard_deviation_mT": {"whole": {"r²SCAN": 257.2, "LAK": 258.8, "HSE06": 271.2}, "without_the_nucleus_that_adds_most": {"r²SCAN": 163.7, "LAK": 172.9, "HSE06": 175.8}}, "run_times": ["r²SCAN single point with spin, and hyperfine couplings, in VASP (171 atoms): 2,825 s on 16 vCPUs (AMD EPYC).", "LAK single point with spin, and hyperfine couplings, in VASP (171 atoms): 1,768 s on 16 vCPUs (Intel Xeon).", "HSE06 single point with spin, and hyperfine couplings, in VASP (171 atoms): 3,547 s on 32 vCPUs (AMD EPYC)."]}